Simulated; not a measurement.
{"formula": "K2AsHF6", "space_group": "P1", "property": "relaxed structure and formation energy", "method": {"name": "r²SCAN", "program": "dft", "known_error": "On oxides and halides in our tests, it missed measured formation enthalpies by 0.07 eV per atom and volumes by 1% on average. Its competing phases and elements may have used any of our builds. Put on one zero, their energies agreed within 0.13 meV per atom in nine of ten, but about one magnetic run in fifty ended in another state."}, "notes": ["DFT took every step of the relaxation. No distortion of lower symmetry was looked for, except any that an order of spins or orbitals brings, so the crystal may be unstable against one.", "The hull is built from a list of measured and predicted phases of these elements, in the same method. Most of those were relaxed by a learned potential and then loosely by DFT, which in a few left the potential's cell as it was.", "A label such as K1 counts that element's sites, in the structure's order.", "The formation energy is relative to bcc K, black As (not its usual form), H₂ molecules and F₂ molecules.", "Our list of phases has no other structure of this formula, so none was compared.", "The gap of a halide in r²SCAN is typically 25 to 35% too narrow, by our tests."], "caution": "Some of these results are doubtful; see the notes after them.", "structure": {"cell": {"a": 4.95, "b": 6.717, "c": 6.278, "alpha": 66.17, "beta": 66.6, "gamma": 71.34}, "sites": [["K", "1a", 0, 0, 0], ["K", "1a", 0.4536, 0.539, 0.6371], ["As", "1a", 0.2083, 0.2772, 0.3109], ["H", "1a", 0.5748, 0.6553, 0.092], ["F", "1a", 0.0563, 0.3619, 0.6126], ["F", "1a", 0.1641, 0.9981, 0.5073], ["F", "1a", 0.4133, 0.1639, 0.0372], ["F", "1a", 0.3979, 0.6286, 1.0179], ["F", "1a", 0.5659, 0.2257, 0.3426], ["F", "1a", 0.7168, 0.6796, 0.1651]], "relaxed_in": "r²SCAN", "before_relaxation": {"source": "a calculated one from the Alexandria database", "space_group": "P1", "cell": {"a": 5.488, "b": 6.274, "c": 6.285, "alpha": 61.4, "beta": 65.28, "gamma": 67.29}, "sites": [["K", "1a", 0, 0, 0], ["K", "1a", 0.4847, 0.5372, 0.5858], ["As", "1a", 0.2352, 0.2834, 0.2838], ["H", "1a", 0.6394, 0.6353, 0.0274], ["F", "1a", 0.0686, 0.4028, 0.5729], ["F", "1a", 0.1215, 0.9899, 0.5097], ["F", "1a", 0.4254, 0.1327, 0.0277], ["F", "1a", 0.4525, 0.6307, 0.9725], ["F", "1a", 0.5543, 0.1564, 0.3713], ["F", "1a", 0.796, 0.6283, 0.0949]]}}, "values": {"formation_energy_eV_per_atom": -2.485, "energy_above_hull_meV_per_atom": 29, "cohesive_energy_eV_per_atom": 3.7, "band_gap_eV": 5.45, "gap_is_direct": false, "least_direct_gap_eV": 5.53, "density_g_per_cm3": 2.59, "volume_Å3_per_atom": 17.21, "magnetic_order": "none", "dimensions_of_bonding": 3, "is_polar": true, "nearest_neighbours_Å": {"H–F": 1.06, "As–F": 1.77, "K–F": 2.58}, "neighbours": {"K1": "7 F at 2.58 to 2.90 Å", "K2": "7 F at 2.59 to 3.12 Å", "As": "4 F at 1.77 to 1.99 Å", "H": "2 F at 1.06 and 1.23 Å (177° apart)", "F1 and F3": "1 As at 1.93 to 1.99 Å and 3 K at 2.65 to 2.80 Å", "F2 and F5": "1 As at 1.77 to 1.81 Å and 2 K at 2.87 to 3.12 Å", "F4": "1 H at 1.23 Å and 2 K at 2.59 and 2.63 Å (K–F–K 104°)", "F6": "1 H at 1.06 Å and 2 K at 2.58 and 2.61 Å (K–F–K 117°)"}, "lowest_mixture_of_other_formulas": [{"formula": "KAsF4", "space_group": "P2_1/c", "share_of_atoms": 0.6, "formation_energy_eV_per_atom": -2.57, "structure_is_by_analogy": true}, {"formula": "KHF2", "space_group": "I4/mcm", "share_of_atoms": 0.4, "formation_energy_eV_per_atom": -2.428, "structure_is_from": "the Materials Project"}], "energy_above_that_mixture_meV_per_atom": 29, "lower_form_from_a_second_start": {"space_group": "P1", "cell": {"a": 4.379, "b": 7.387, "c": 6.747, "alpha": 59.15, "beta": 61.09, "gamma": 68.04}, "sites": [["K", "1a", 0, 0, 0], ["K", "1a", 0.274, 0.5889, 0.6691], ["As", "1a", 0.1425, 0.3012, 0.3158], ["H", "1a", 0.5548, 0.6888, 0.0452], ["F", "1a", 0.0146, 0.3618, 0.5983], ["F", "1a", 0.0574, 1.0394, 0.5381], ["F", "1a", 0.3293, 0.1989, 0.0604], ["F", "1a", 0.5351, 0.6596, 0.9009], ["F", "1a", 0.5805, 0.2287, 0.3038], ["F", "1a", 0.5572, 0.7307, 0.1831]]}}, "notes_on_the_results": {"notes": ["The crystal's relaxation moved far from the starting structure.", "Started from a learned potential's guess instead, DFT relaxes the crystal into another form, with space group P1 and 16.17 Å³ per atom, which is 6 meV per atom lower, and which the energy above the hull doesn't count.", "Neighbours in that form: K1 has 8 F at 2.65 to 2.87 Å. K2 has 7 F at 2.63 to 2.97 Å. As has 4 F at 1.76 to 1.95 Å. H has 2 F at 1.13 and 1.15 Å (175° apart). F1 and F3 have 1 As at 1.93 to 1.95 Å and 3 K at 2.65 to 2.97 Å. F2 has 1 As at 1.78 Å and 2 K at 2.86 and 2.87 Å. F4 and F6 have 1 H at 1.13 to 1.15 Å and 3 K at 2.63 to 2.86 Å. F5 has 1 As at 1.76 Å and 1 K at 2.83 Å.", "The other values and the later notes are of the crystal, and not of that form.", "No moments survive from a start with parallel spins.", "The band gap is indirect, from the zone-boundary point k = (0.5, 0, 0.5) to the zone-boundary point k = (0.5, 0.5, 0.5). The least direct gap lies at the zone-boundary point k = (0.5, 0.5, 0.5). Here k is in the reciprocal axes of the conventional cell."]}, "run_times": {"relaxation_and_ground_state": ["The learned potential PET-MAD, first guess at the structure, which DFT may not use (10 atoms): 20 s on 4 vCPUs (AMD EPYC).", "r²SCAN single point, 2 runs (10 atoms, spin-polarised): 28 s (60 k-points) and 37 s (64 k-points) on 4 vCPUs (Intel Xeon).", "r²SCAN single point, 2 runs (10 atoms): 10 s (252 k-points) and 22 s (240 k-points) on 16 vCPUs.", "r²SCAN relaxation, 3 runs (10 atoms): from 7 s (48 k-points, 2 steps) to 21 s (60 k-points, 9 steps) on 16 vCPUs (Intel Xeon), summing to 41 s.", "r²SCAN relaxation (10 atoms, 36 k-points, 10 steps): 22 s on 4 vCPUs (Intel Xeon).", "r²SCAN single point with band energies (10 atoms, 60 k-points, bands at 239 k-points): 18 s on 16 vCPUs (Intel Xeon).", "r²SCAN single point with band energies, 2 runs (10 atoms, 60 k-points): 24 s (bands at 60 k-points) and 24 s (bands at 45 k-points) on 4 vCPUs (Intel Xeon).", "Together these used 35 vCPU-minutes."]}}